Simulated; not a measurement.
{"formula": "YF3", "space_group": "Pm-3m", "property": "phonon spectrum", "method": {"name": "harmonic phonons by finite displacements in r²SCAN", "program": "The DFT code for the forces and phonopy 4.13 for the interpolation, with our own scripts for the force constants and sums", "known_error": "In our tests of r²SCAN on insulators without moments, the highest optical frequency at Γ, without any longitudinal shift, was typically 1.3% from the measured one (91 crystals) and the entropy at 298 K 1.2% (62), with nine in ten within about 6 and 4%, but one soft polar mode was 30% too low."}, "notes": ["The force constants are from frozen waves at 14 distinct wavevectors, on a superlattice that is at least 24 Å across.", "The LO–TO splitting is from Born charges and ε∞ found by perturbation theory with r²SCAN.", "The optical frequencies at Γ are without the shift of the longitudinal modes.", "The sums over the modes are given whether or not the crystal survives to each temperature, and leave out anharmonicity and thermal expansion.", "An instability between the calculated wavevectors could be missed, as could a weak one to a uniform strain.", "The Debye temperature is that of a Debye spectrum with the same mean frequency, and can lie far from the usual one, which rests on the sound waves.", "The dispersion's lines are in the reciprocal axes of the conventional cell, and run from Γ up to the wave that doubles the primitive cell. A point with * is interpolated, which is least sure for the lowest branches, and can make a real mode imaginary. At ζ = 0 the longitudinal modes have their shift for that direction.", "The remaining notes are on the crystal's structure and ground state.", "A real form can lie above another if it is made at high pressure or temperature. DFT can also misrank two forms, as r²SCAN puts rutile above anatase, and hcp Co above bcc.", "The gap of a halide in r²SCAN is typically 25 to 35% too narrow, by our tests."], "caution": "Some of these results are doubtful; see the notes after them.", "values": {"has_imaginary_modes": null, "highest_frequency_cm-1": 590, "optical_frequencies_at_gamma_cm-1": [98, 98, 98, 147, 147, 147, 429, 429, 429], "highest_longitudinal_frequency_at_gamma_cm-1": 568, "frequencies_at_zone_boundary_cm-1": {"R": [24, 24, 24, 199, 199, 199, 259, 259, 259, 453, 453, 590], "M": [25, 64, 124, 124, 133, 133, 207, 277, 277, 427, 453, 570], "X": [35, 35, 107, 127, 127, 135, 135, 141, 313, 428, 428, 544]}, "dispersion_cm-1": {"(ζ, 0, 0)": {"ζ = 0": [0, 0, 0, 98, 98, 98, 147, 147, 199, 429, 429, 568], "ζ = 1/8*": [17, 17, 74, 100, 102, 102, 147, 147, 211, 429, 429, 567], "ζ = 1/4": [28, 28, 103, 110, 110, 120, 143, 143, 249, 429, 429, 559], "ζ = 3/8*": [34, 34, 106, 120, 120, 137, 138, 138, 293, 428, 428, 548], "ζ = 1/2": [35, 35, 107, 127, 127, 135, 135, 141, 313, 428, 428, 544]}, "(ζ, ζ, 0)": {"ζ = 0": [0, 0, 0, 98, 98, 98, 147, 147, 199, 429, 429, 568], "ζ = 1/8*": [25, 70, 79, 96, 104, 110, 146, 159, 212, 430, 432, 568], "ζ = 1/4": [45, 77, 109, 113, 117, 140, 153, 206, 243, 428, 443, 568], "ζ = 3/8*": [48, 59, 121, 122, 129, 135, 192, 257, 269, 427, 451, 569], "ζ = 1/2": [25, 64, 124, 124, 133, 133, 207, 277, 277, 427, 453, 570]}, "(ζ, ζ, ζ)": {"ζ = 0": [0, 0, 0, 98, 98, 98, 147, 147, 199, 429, 429, 568], "ζ = 1/8": [71, 71, 87, 92, 112, 112, 159, 159, 212, 433, 433, 570], "ζ = 1/4": [72, 81, 81, 151, 153, 153, 200, 200, 237, 442, 442, 577], "ζ = 3/8": [44, 52, 52, 187, 187, 188, 242, 242, 253, 450, 450, 586], "ζ = 1/2": [24, 24, 24, 199, 199, 199, 259, 259, 259, 453, 453, 590]}}, "density_of_states": {"bin_width_cm-1": 40, "percent_of_modes": [2, 12, 17, 17, 13, 5, 7, 2, 0, 0, 9, 8, 0, 1, 7]}, "mean_frequency_cm-1": 228, "mean_frequency_by_element_cm-1": {"Y": 207, "F": 235}, "debye_temperature_of_the_mean_frequency_K": 438, "widest_gap_cm-1": 114, "branch_groups": [{"branches": 9, "range_cm-1": [0, 313], "kinetic_energy_percent": {"F": 69, "Y": 31}}, {"branches": 2, "range_cm-1": [427, 453], "kinetic_energy_percent": {"F": 91}}, {"branches": 1, "range_cm-1": [544, 590], "kinetic_energy_percent": {"F": 93}}], "zero_point_energy_meV_per_atom": 42.4, "vibrational_free_energy_meV_per_atom": {"50 K": 42, "100 K": 38, "200 K": 20, "298 K": -7, "600 K": -131, "1000 K": -353}, "vibrational_entropy_J_per_K_mol_atoms": {"50 K": 3.9, "100 K": 10.9, "200 K": 22.4, "298 K": 30.7, "600 K": 46.9, "1000 K": 59.3}, "isochoric_heat_capacity_J_per_K_mol_atoms": {"50 K": 7.0, "100 K": 13.5, "200 K": 19.4, "298 K": 21.9, "600 K": 24.1, "1000 K": 24.6}, "isochoric_specific_heat_at_298_K_J_per_g_K": 0.6, "mean_on_site_force_constant_N_per_m": {"Y": 289, "F": 96}, "rms_displacement_along_one_axis_at_298_K_Å": null, "rms_displacement_along_one_axis_at_0_K_Å": null}, "measured": ["Measured on YF3 (Pnma): heat capacity 95.2 J/(mol K).", "Measured on YF3 (orthorhombic, Pnma): heat capacity 22.759 cal/(mol K) (298 K).", "Measured on YF3 (Pnma): heat capacity 86.9 J/(mol K) (298 K).", "Measured on YF3 (Pnma): highest zone-centre phonon 514 cm⁻¹ (295 K, polarized Raman).", "Measured on YF3 (Pnma): standard entropy 88.7 J/(mol K) (298 K).", "Measured on YF3 (Pnma): standard entropy 88.72 J/(mol K) (298.15 K, calorimetric value)."], "structure": {"cell": {"a": 4.352}, "sites": [["Y", "1a", 0, 0, 0], ["F", "3d", 0.5, 0, 0]], "relaxed_in": "r²SCAN", "starting_structure": "a calculated one from the Alexandria database"}, "ground_state": {"method": "r²SCAN", "program": "dft", "energy_above_hull_meV_per_atom": 111, "magnetic_order": "none"}, "notes_on_the_results": {"notes": ["The zone's boundary is listed only where a wave doubles the cell. The softest mode there has 100% of its kinetic energy on F. F moves furthest.", "A mode at Γ or on the zone's boundary is too soft, beside the calculation's noise, to be sure of its frequency or that it's real, so the displacements are unsettled and may be far off, and the sums at 50 to 200 K are less sure than the rest.", "The remaining notes are on the crystal's structure and ground state.", "The crystal lies 111 meV per atom above another structure of this formula, a measured one (COD 4124705) in space group Pnma."]}, "run_times": {"this_property": ["r²SCAN single point, 21 runs: from 4 s (4 atoms, 128 k-points) to 18 s (16 atoms, 32 k-points) on 4 vCPUs (AMD EPYC), summing to 4.5 min.", "r²SCAN single point, 12 runs (32 atoms, 16 k-points): 10 to 17 s each on 16 vCPUs (AMD EPYC), summing to 2.4 min.", "r²SCAN DFPT permittivity and Born charges with their ground state (4 atoms, 108 k-points, further k-points of its own for the field's response): 7 s on 4 vCPUs (AMD EPYC).", "phonopy, phonon spectrum and thermal properties from given force constants (4 atoms): 2 s on 4 vCPUs (AMD EPYC).", "phonopy, phonon density of states from given force constants (4 atoms): 3 s on 4 vCPUs (AMD EPYC).", "phonopy, phonon dispersion from given force constants (4 atoms): 2 s on 4 vCPUs (AMD EPYC).", "Together these used 57 vCPU-minutes."]}}